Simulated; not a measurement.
{"material": "amorphous Ba₄₀Al₃₅Hf₂₅ oxide", "nominal_atomic_percent": {"Al": 14.43, "Ba": 16.49, "Hf": 10.31, "O": 58.76}, "how_its_cells_were_made": "The learned potential PET-MAD-S 1.6 cooled 6 melts of about 97 atoms (starting temperature 4300 to 4500 K) at 95 to 98 K/ps, with its pressure corrected to DFT's, to 45% of their starting temperature, and then to 300 K in a few ps. VASP, in r²SCAN+rVV10 without spin, then relaxed each glass's atoms and volume at 0 K. Springs kept the hot anions from pairing. So fast a quench leaves more disorder than a real glass has, and the composition may really crystallise or unmix.", "cell": "Number 5 of 6. One cell's values scatter about the glass's.", "atoms_in_the_cell": {"Al": 14, "Ba": 16, "Hf": 10, "O": 57}, "structure": {"method": "A learned potential's quench, last relaxed in r²SCAN+rVV10 by our DFT code.", "cubic_cell_side_angstrom": 11.606, "positions_angstrom": {"Al": [[2.86, 1.81, 9.75], [2.49, 6.62, 3.41], [0.68, 8.3, 1.69], [10.11, 9.78, 2.96], [8.76, 3.32, 10.74], [1.05, 4.24, 4.64], [7.96, 7.3, 3.54], [2.05, 4.15, 7.64], [7.91, 11.06, 1.47], [5.0, 8.17, 4.71], [1.32, 4.13, 10.61], [7.09, 11.53, 7.56], [1.5, 11.21, 7.79], [10.91, 8.58, 10.41]], "Ba": [[2.14, 10.23, 4.55], [7.39, 6.94, 7.57], [7.82, 3.02, 7.54], [10.62, 5.47, 1.86], [5.33, 9.28, 1.24], [10.03, 9.55, 7.03], [5.25, 4.54, 10.2], [4.52, 9.37, 8.03], [3.71, 3.03, 3.22], [7.62, 3.05, 2.48], [8.29, 7.23, 0.17], [10.5, 0.46, 10.06], [1.55, 7.44, 8.27], [11.2, 1.78, 6.09], [11.25, 1.61, 1.99], [2.61, 10.42, 11.21]], "Hf": [[5.58, 5.77, 2.31], [6.2, 1.02, 10.63], [3.78, 1.54, 6.65], [8.43, 0.3, 4.43], [5.33, 11.44, 3.9], [10.48, 5.08, 9.38], [10.28, 6.02, 5.77], [7.43, 9.78, 9.88], [4.6, 5.22, 6.11], [3.32, 6.87, 0.13]], "O": [[10.71, 7.09, 9.43], [2.32, 8.37, 1.04], [8.33, 0.49, 6.44], [0.88, 6.94, 2.77], [7.01, 0.82, 0.81], [2.44, 5.28, 4.51], [11.43, 4.73, 11.23], [5.17, 7.25, 6.2], [9.61, 5.12, 7.42], [1.58, 2.39, 10.79], [9.17, 8.29, 2.75], [11.02, 4.89, 4.35], [7.14, 2.8, 10.21], [6.03, 4.79, 7.42], [9.87, 10.44, 4.59], [1.93, 0.75, 6.49], [2.71, 5.16, 10.96], [8.71, 5.09, 10.45], [0.24, 9.75, 2.59], [11.37, 11.53, 7.84], [3.51, 6.03, 2.1], [6.66, 1.36, 4.23], [9.45, 9.51, 9.9], [2.08, 9.7, 7.15], [4.42, 1.87, 10.56], [5.58, 4.06, 1.41], [9.39, 2.79, 0.66], [0.59, 9.66, 10.0], [2.57, 0.21, 9.07], [3.38, 7.99, 4.07], [5.33, 6.77, 0.45], [7.74, 5.88, 2.43], [11.04, 7.97, 0.47], [5.31, 5.06, 4.17], [7.65, 9.78, 0.34], [7.21, 9.79, 7.74], [3.88, 0.85, 4.79], [9.82, 2.98, 9.34], [4.18, 11.17, 2.36], [6.21, 7.75, 3.45], [8.6, 6.86, 5.13], [3.99, 3.29, 5.87], [5.57, 10.69, 10.35], [7.18, 10.72, 3.07], [5.09, 9.88, 5.11], [0.94, 3.85, 6.35], [3.47, 8.09, 10.18], [3.11, 5.52, 7.45], [0.89, 4.58, 8.92], [3.0, 2.8, 8.3], [11.35, 7.46, 6.34], [7.67, 0.32, 9.23], [1.13, 2.84, 3.6], [6.83, 7.96, 9.79], [9.57, 11.19, 1.95], [9.55, 1.79, 3.97], [5.51, 0.69, 7.4]]}}, "density": {"method": "The volume that VASP's r²SCAN+rVV10 gave after the learned potential's quench.", "known_error": "It was 4% from the measured density (root mean square) in 45 oxide glasses and dense films.", "g_per_cm3": 5.6}, "thermal_conductivity": {"method": "Calculated by the harmonic theory of Allen and Feldman, in r²SCAN+rVV10 without spin, by our plane-wave PAW DFT code. That relaxed the cell's atoms again at its volume, to 0.003 eV/Å, and found its force constants by perturbation theory, at 500 eV and Γ. They were interpolated to 4×4×4 wavevectors, with the long-ranged forces of the Born charges. A mode's diffusivity sums its couplings to the others by the heat flux, and we gave that sum's delta function a Gaussian's standard deviation of 1 meV, which is four spacings of the lower half of the modes. The modes have Bose–Einstein statistics, and the structure is frozen at every temperature. Anharmonicity, the long free paths of sound waves, any electrons' heat and a film's interfaces are left out.", "known_error": "It usually reads low, and it failed its check on films. For about 55 bulk oxide glasses at room temperature, it gave a median 0.8 of the measured value, and 0.65 to 1.1 for eight in ten. About a quarter of those were measured as diffusivities, which we multiplied by our own heat capacities. For 19 oxide and nitride films the median was 0.8 too, but that range was 0.5 to 1.6, and it predicted the changes between one laboratory's films no better than assuming none. In–Zn and In–Ga–Zn oxides read 0.45 to 0.75, and no oxide of Hf or Zr could be checked. Other temperatures are nearly unchecked, and the cold values can be much lower still, as Si₃N₄'s was at 100 K.", "at_300_k_w_per_m_k": 0.551, "along_x_y_and_z_at_300_k_w_per_m_k": [0.573, 0.552, 0.528], "by_temperature_w_per_m_k": {"100 K": 0.321, "150 K": 0.41, "200 K": 0.473, "250 K": 0.518, "300 K": 0.551, "400 K": 0.594, "500 K": 0.618, "600 K": 0.633}}, "dielectric_response": {"method": "Perturbation theory in r²SCAN+rVV10 by our DFT code, on a shifted 2×2×2 mesh, with the ions' part from the harmonic modes at Γ. One soft mode can dominate that part in a cell.", "known_error": "These weren't themselves checked against measurements. In 356 oxide cells both constants were a median 2% above those of a method in VASP, whose static constant erred by about 25% against measured oxides. That one was 1.6 to 1.8 times too high for five of nine films with much La or Zr, and only 0.4 to 0.6 of the four highest measured constants, those of Nb₂O₅, SrTa₂O₆, LaLuO₃ and a bismuth borate.", "electronic_dielectric_constant": 3.29, "static_dielectric_constant": 13.2, "mean_born_charges_e": {"Al": 2.62, "Ba": 2.68, "Hf": 4.24, "O": -2.14}}, "run_times": ["r²SCAN+rVV10 relaxation, perturbation theory with a field and Allen–Feldman sums in our DFT code (97 atoms): 612 s on 16 vCPUs (AMD EPYC)."]}